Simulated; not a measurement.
{"formula": "BaMgPt2Zn", "space_group": "I-4m2", "property": "relaxed structure and formation energy", "method": {"name": "r²SCAN", "program": "our DFT code", "known_error": "On alloys and other crystals with few anions or none in our tests, it missed measured formation enthalpies by 0.05 eV per atom and volumes by 1.5% on average. Its competing phases and elements may have used any of our builds. Put on one zero, their energies agreed within 0.13 meV per atom in nine of ten, but about one magnetic run in fifty ended in another state."}, "notes": ["A learned potential took the relaxation's first steps, and DFT finished it. No distortion of lower symmetry was looked for, except any that an order of spins or orbitals brings, so the crystal may be unstable against one.", "The values with spin–orbit coupling rest on a further run, with no atom moved. All the others leave it out. In our tests on six compounds, our DFT code and VASP differed by 0.01 eV per atom on average in the coupling's effect on the formation energy.", "The hull is built from a list of measured and predicted phases of these elements, in the same method. Most of those were relaxed by a learned potential and then loosely by DFT, which in a few left the potential's cell as it was.", "In our tests the cohesive energies of 22 transition metals missed by 0.4 eV per atom on average, and a compound carries its elements' errors in proportion.", "The states at the Fermi level are averaged over about 0.1 eV.", "The formation energy is relative to bcc Ba, hcp Mg, fcc Pt and hcp Zn.", "Our list of phases has no other structure of this formula, so none was compared."], "structure": {"cell": {"a": 4.312, "c": 11.638}, "sites": [["Ba", "2a", 0, 0, 0], ["Mg", "2c", 0, 0.5, 0.25], ["Pt", "4e", 0, 0, 0.3823], ["Zn", "2d", 0, 0.5, 0.75]], "relaxed_in": "r²SCAN", "before_relaxation": {"source": "a calculated one from the Open Quantum Materials Database", "space_group": "I-4m2", "cell": {"a": 4.392, "c": 11.57}, "sites": [["Ba", "2a", 0, 0, 0], ["Mg", "2c", 0, 0.5, 0.25], ["Pt", "4e", 0, 0, 0.3813], ["Zn", "2d", 0, 0.5, 0.75]]}}, "values": {"formation_energy_eV_per_atom": -0.775, "energy_above_hull_meV_per_atom": 33, "cohesive_energy_eV_per_atom": 4.09, "band_gap_eV": 0.0, "states_at_fermi_level_per_eV_per_atom": 0.33, "unenhanced_sommerfeld_coefficient_mJ_per_K2_per_mol_of_atoms": 0.77, "density_g_per_cm3": 9.47, "volume_Å3_per_atom": 21.64, "magnetic_order": "none", "formation_energy_with_spin_orbit_eV_per_atom": -0.733, "band_gap_with_spin_orbit_eV": 0.0, "states_at_fermi_level_with_spin_orbit_per_eV_per_atom": 0.34, "dimensions_of_bonding": 3, "is_polar": false, "nearest_neighbours_Å": {"Mg–Pt": 2.65, "Pt–Zn": 2.65, "Ba–Pt": 3.34}, "neighbours": {"Ba": "8 Pt at 3.34 Å, 4 Mg at 3.62 Å and 4 Zn at 3.62 Å", "Mg": "4 Pt at 2.65 Å, 4 Zn at 3.05 Å and 4 Ba at 3.62 Å [distorted cuboctahedron]", "Pt": "2 Mg at 2.65 Å, 2 Zn at 2.65 Å, 1 Pt at 2.74 Å and 4 Ba at 3.34 Å", "Zn": "4 Pt at 2.65 Å, 4 Mg at 3.05 Å and 4 Ba at 3.62 Å [distorted cuboctahedron]"}, "lowest_mixture_of_other_formulas": [{"formula": "BaPtZn", "space_group": "P6_3/mmc", "share_of_atoms": 0.6, "formation_energy_eV_per_atom": -0.738, "structure_is_from": "OQMD"}, {"formula": "MgPt", "space_group": "P4/mmm", "share_of_atoms": 0.4, "formation_energy_eV_per_atom": -0.912, "structure_is_by_analogy": true}], "energy_above_that_mixture_meV_per_atom": 33}, "notes_on_the_results": {"notes": ["No lower state came from starting with parallel spins."]}, "run_times": {"relaxation_and_ground_state": ["The learned potential PET-MAD, first guess at the structure, which DFT may not use (5 atoms): 13 s on 4 vCPUs (AMD EPYC).", "Our DFT code, r²SCAN single point, 5 runs (5 atoms): from 7 s (288 k-points, light settings) to 14 s (864 k-points) on 4 vCPUs (AMD EPYC), summing to 51 s.", "Our DFT code, r²SCAN relaxation (5 atoms, 400 k-points, 4 steps): 13 s on 4 vCPUs (AMD EPYC).", "Our DFT code, r²SCAN single point with band energies (5 atoms, 400 k-points, bands at 184 k-points): 19 s on 4 vCPUs (AMD EPYC).", "Our DFT code, r²SCAN single point with density of states (5 atoms, 243 k-points, 1,944-point k-mesh for the density of states): 16 s on 4 vCPUs (AMD EPYC).", "Our DFT code, r²SCAN+SOC single point with density of states (5 atoms, 243 k-points, 1,944-point k-mesh for the density of states): 19 s on 16 vCPUs (AMD EPYC).", "Together these used 13 vCPU-minutes."]}}